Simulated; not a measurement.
{"material": "amorphous Al₀.₅Y₀.₅O₀.₉₁N₀.₃₉ on GaN", "family": "amorphous insulators on GaN and silicon carbide", "design": {"channel": "GaN", "host": "Al", "guest": "Y", "share": 0.5, "nitrogen": 0.3}, "what": "one cell of amorphous Al₀.₅Y₀.₅O₀.₉₁N₀.₃₉", "formula": "Al25Y25N20O45", "method": "Quenched from the melt with the learned potential PET-MAD, which also gave the vibrations, and relaxed with its cell in r²SCAN (our DFT code). The gap with vibrations is from one snapshot, so its difference from the gap at rest is noisy. A gap is at Γ. It passes over one filled level for every 20 anions, and up to as many empty ones that are spread over fewer than ten atoms. The optical permittivity is from r²SCAN in VASP.", "check_against_measurements": {"summary": "Barriers for holes were compared with 18 photoemission values from three groups, mostly of simple oxides on GaN. A change of insulator within one group's values was 0.63 eV off, against 1.03 eV for predicting no change, but among the metal oxides alone it was hardly better than predicting no change. Barriers for electrons failed the same check (1.6 eV off, no better than no change), and oxynitrides, the interface's own dipole and the other properties are unchecked.", "properties": {"barrier for holes": {"bar": "missed, with an error in a change of 0.63 eV, where 0.5 was allowed and predicting no change gives 1.03", "least_change_taken_as_resolved": "0.65 eV"}}, "failed": {"barrier for electrons": "an error in a change of 1.63 eV, against a bar of 0.50 and 1.60 for predicting no change"}}, "known_limit": "Against 12 measured cases on GaN and SiC, ten of this method's conduction edges were within about 0.8 eV, as often high as low. MgO's was about 3 eV too low, and that of an oxide of Al and Ti 1.5 eV too high. So a change in the barrier for electrons between insulators was no better than predicting none.", "caveats": ["By our own rule, a cell is partly crystallised if its cations' strongest Bragg peak is over half a perfect crystal's. Glassy ones have 0.15 to 0.4 of it, and some lie between.", "The hybrid's gaps of these glasses can miss those of real films by about 2 eV either way. Silica's is 9.9 eV against a measured 8.9 (Afanas'ev and Stesmans, 2000), and MgO's barriers on GaN are 2.3 eV for holes and 0.1 for electrons, against a measured 1.2 and 2.8 (Supardan and colleagues, 2019)."], "quench_ps": 13.8, "partly_crystallised": false, "density_g_cm3": 4.169, "optical_permittivity_zz": 3.912, "gap_ev": {"r2scan": 3.053, "hse06": 3.874, "dielectric_dependent_pbe0": 4.644, "dielectric_dependent_pbe0_with_vibrations": 4.608}, "cations": {"Al": {"anions_around": 4.16, "median_bond_angstrom": 1.832}, "Y": {"anions_around": 6.12, "median_bond_angstrom": 2.336}}, "largest_force_left_ev_angstrom": 0.031, "structure_from_learned_potential": {"lattice_angstrom": [[11.548, 0.0, 0.0], [0.0, 11.548, 0.0], [0.0, 0.0, 11.548]], "sites_fractional": [["N", 0.0033, 0.3401, 0.9473], ["Y", 0.2404, 0.9531, 0.3045], ["Y", 0.3589, 0.3367, 0.9987], ["O", 0.4062, 0.1439, 0.8229], ["Y", 0.7242, 0.0667, 0.0405], ["N", 0.1971, 0.6257, 0.2746], ["Y", 0.505, 0.1234, 0.254], ["Al", 0.5885, 0.7806, 0.4185], ["O", 0.1309, 0.5336, 0.9665], ["N", 0.5746, 0.2762, 0.3543], ["N", 0.2117, 0.3907, 0.1542], ["O", 0.1035, 0.861, 0.2085], ["O", 0.6349, 0.4895, 0.6492], ["O", 0.8962, 0.9232, 0.4475], ["N", 0.1325, 0.7683, 0.4594], ["Y", 0.0279, 0.1382, 0.0024], ["Y", 0.3865, 0.7631, 0.7991], ["O", 0.6604, 0.9966, 0.8321], ["O", 0.7224, 0.3064, 0.5491], ["Y", 0.2581, 0.5984, 0.0947], ["Al", 0.023, 0.6439, 0.9259], ["Al", 0.9996, 0.8643, 0.084], ["Y", 0.4497, 0.4154, 0.2857], ["Y", 0.3139, 0.6718, 0.4418], ["Al", 0.9407, 0.5173, 0.6972], ["O", 0.632, 0.9088, 0.4958], ["Al", 0.4984, 0.5707, 0.9792], ["Al", 0.0893, 0.7389, 0.3117], ["Al", 0.2398, 0.2313, 0.1867], ["Y", 0.2268, 0.421, 0.5683], ["N", 0.264, 0.3585, 0.823], ["O", 0.6027, 0.5236, 0.3124], ["O", 0.2206, 0.161, 0.047], ["O", 0.5582, 0.8397, 0.7106], ["N", 0.8619, 0.3804, 0.7329], ["Al", 0.7245, 0.2386, 0.323], ["O", 0.7898, 0.0524, 0.6384], ["O", 0.6382, 0.6643, 0.5009], ["O", 0.7924, 0.8331, 0.6762], ["Y", 0.7931, 0.9194, 0.2883], ["N", 0.9612, 0.7111, 0.0557], ["Al", 0.7151, 0.3689, 0.6864], ["N", 0.5779, 0.6547, 0.8504], ["O", 0.7852, 0.1082, 0.3781], ["Al", 0.0797, 0.4164, 0.0636], ["N", 0.4352, 0.8122, 0.3751], ["N", 0.9995, 0.4823, 0.1856], ["O", 0.3094, 0.5702, 0.6829], ["Y", 0.01, 0.2478, 0.3552], ["Al", 0.1329, 0.4776, 0.2784], ["Al", 0.6522, 0.6267, 0.2184], ["Al", 0.126, 0.8602, 0.8268], ["N", 0.042, 0.9299, 0.9428], ["O", 0.4273, 0.1057, 0.4344], ["O", 0.4372, 0.3257, 0.6456], ["Y", 0.5527, 0.223, 0.5378], ["O", 0.372, 0.9851, 0.171], ["Al", 0.9282, 0.6229, 0.1844], ["Y", 0.1113, 0.0774, 0.6384], ["O", 0.3506, 0.4828, 0.434], ["O", 0.065, 0.1922, 0.7797], ["Y", 0.7566, 0.6391, 0.9755], ["Y", 0.3397, 0.0152, 0.9676], ["N", 0.2, 0.1567, 0.3227], ["O", 0.9373, 0.7111, 0.3109], ["Al", 0.2791, 0.1399, 0.4606], ["Al", 0.1022, 0.3415, 0.8142], ["O", 0.629, 0.9847, 0.1893], ["O", 0.6546, 0.2572, 0.7753], ["O", 0.7833, 0.5778, 0.1641], ["O", 0.397, 0.2515, 0.175], ["O", 0.3246, 0.7956, 0.6132], ["Y", 0.8688, 0.9193, 0.8329], ["O", 0.6647, 0.7672, 0.2821], ["Al", 0.2116, 0.5486, 0.8074], ["O", 0.2498, 0.2206, 0.5957], ["Y", 0.4681, 0.4862, 0.7471], ["O", 0.5538, 0.0676, 0.6528], ["O", 0.7427, 0.828, 0.9416], ["Y", 0.6872, 0.675, 0.6831], ["O", 0.9735, 0.1526, 0.5339], ["O", 0.8674, 0.593, 0.583], ["O", 0.2681, 0.9146, 0.8272], ["Y", 0.8419, 0.3645, 0.1415], ["N", 0.0626, 0.8885, 0.6792], ["Y", 0.8736, 0.1927, 0.7372], ["O", 0.8267, 0.3524, 0.3384], ["N", 0.5084, 0.4176, 0.9186], ["Al", 0.6696, 0.9472, 0.6506], ["N", 0.0926, 0.4731, 0.7138], ["Al", 0.8563, 0.0579, 0.5021], ["O", 0.7227, 0.2092, 0.1698], ["O", 0.8829, 0.9598, 0.1307], ["O", 0.348, 0.6039, 0.9106], ["O", 0.4181, 0.5086, 0.111], ["O", 0.5859, 0.1774, 0.9632], ["Al", 0.1878, 0.856, 0.575], ["Al", 0.3374, 0.2497, 0.7338], ["Y", 0.7229, 0.4852, 0.4579], ["Al", 0.5666, 0.1218, 0.8075], ["O", 0.1108, 0.3998, 0.4099], ["Al", 0.6023, 0.8478, 0.8738], ["N", 0.8986, 0.5869, 0.8428], ["N", 0.7521, 0.4125, 0.9757], ["Y", 0.5078, 0.8454, 0.1548], ["O", 0.141, 0.7041, 0.8385], ["O", 0.9848, 0.2246, 0.1686], ["Y", 0.945, 0.7741, 0.5456], ["Y", 0.437, 0.9371, 0.5454], ["Al", 0.8782, 0.4245, 0.8857], ["O", 0.861, 0.1034, 0.9043], ["N", 0.2391, 0.9953, 0.5134], ["Al", 0.6321, 0.3245, 0.9276], ["N", 0.4724, 0.8737, 0.9618], ["O", 0.5783, 0.6619, 0.0899]]}, "structure_after_r2scan": {"lattice_angstrom": [[11.849, 0.261, -0.13], [0.261, 11.781, -0.185], [-0.13, -0.185, 11.131]], "sites_fractional": [["N", 0.0005, 0.3436, 0.9465], ["Y", 0.2323, 0.9486, 0.3011], ["Y", 0.3801, 0.3259, 0.9939], ["O", 0.4161, 0.1432, 0.8204], ["Y", 0.7257, 0.0867, 0.0522], ["N", 0.1999, 0.6169, 0.2799], ["Y", 0.4954, 0.1153, 0.2638], ["Al", 0.5864, 0.7789, 0.4137], ["O", 0.1285, 0.5391, 0.963], ["N", 0.5677, 0.2672, 0.3534], ["N", 0.2114, 0.3844, 0.1516], ["O", 0.0939, 0.8544, 0.2089], ["O", 0.6487, 0.4926, 0.6371], ["O", 0.8969, 0.9237, 0.4385], ["N", 0.1441, 0.7754, 0.4581], ["Y", 0.0292, 0.1381, 0.9989], ["Y", 0.3917, 0.7612, 0.8173], ["O", 0.6682, 0.011, 0.8584], ["O", 0.7213, 0.2996, 0.5311], ["Y", 0.2672, 0.5787, 0.1014], ["Al", 0.009, 0.646, 0.9312], ["Al", 0.9812, 0.8605, 0.0898], ["Y", 0.457, 0.4111, 0.2949], ["Y", 0.3183, 0.6746, 0.4451], ["Al", 0.9396, 0.5115, 0.6901], ["O", 0.6347, 0.9137, 0.4722], ["Al", 0.4955, 0.5732, 0.9756], ["Al", 0.0949, 0.735, 0.3104], ["Al", 0.2401, 0.2278, 0.1838], ["Y", 0.2358, 0.4165, 0.5728], ["N", 0.2553, 0.3372, 0.8361], ["O", 0.6024, 0.521, 0.315], ["O", 0.2123, 0.1472, 0.0475], ["O", 0.5793, 0.8525, 0.6997], ["N", 0.8647, 0.3779, 0.7205], ["Al", 0.7234, 0.2467, 0.3398], ["O", 0.7979, 0.0495, 0.6379], ["O", 0.6494, 0.6738, 0.501], ["O", 0.8009, 0.836, 0.6569], ["Y", 0.7676, 0.9211, 0.2937], ["N", 0.9427, 0.7086, 0.0647], ["Al", 0.721, 0.3673, 0.6718], ["N", 0.5567, 0.6456, 0.8294], ["O", 0.771, 0.1054, 0.3792], ["Al", 0.082, 0.4199, 0.0596], ["N", 0.4341, 0.8088, 0.3791], ["N", 0.0013, 0.4802, 0.1885], ["O", 0.3015, 0.5718, 0.7168], ["Y", 0.0165, 0.2545, 0.358], ["Al", 0.1351, 0.475, 0.2803], ["Al", 0.649, 0.6193, 0.2197], ["Al", 0.1155, 0.8591, 0.8332], ["N", 0.0205, 0.9223, 0.9466], ["O", 0.4278, 0.1045, 0.4486], ["O", 0.4254, 0.3231, 0.6418], ["Y", 0.5545, 0.2204, 0.5442], ["O", 0.365, 0.972, 0.1689], ["Al", 0.9259, 0.6184, 0.1959], ["Y", 0.1101, 0.0777, 0.6347], ["O", 0.3636, 0.4894, 0.4555], ["O", 0.0589, 0.1874, 0.7833], ["Y", 0.7547, 0.6349, 0.9783], ["Y", 0.341, 0.0195, 0.9673], ["N", 0.2027, 0.1537, 0.323], ["O", 0.9509, 0.7006, 0.3286], ["Al", 0.281, 0.1344, 0.4651], ["Al", 0.1019, 0.3346, 0.8143], ["O", 0.6178, 0.9891, 0.1804], ["O", 0.6565, 0.2647, 0.7626], ["O", 0.7851, 0.5744, 0.1812], ["O", 0.3923, 0.2387, 0.1727], ["O", 0.3313, 0.7969, 0.6226], ["Y", 0.8599, 0.9268, 0.8297], ["O", 0.6561, 0.7641, 0.2724], ["Al", 0.1786, 0.5586, 0.8008], ["O", 0.2437, 0.2173, 0.5994], ["Y", 0.4784, 0.4963, 0.7211], ["O", 0.5714, 0.0663, 0.654], ["O", 0.7383, 0.8008, 0.8914], ["Y", 0.6973, 0.6827, 0.6925], ["O", 0.9716, 0.1511, 0.5257], ["O", 0.874, 0.5935, 0.5751], ["O", 0.2545, 0.9032, 0.8543], ["Y", 0.8461, 0.3646, 0.143], ["N", 0.0689, 0.8974, 0.6775], ["Y", 0.8737, 0.1935, 0.7381], ["O", 0.8322, 0.3529, 0.3457], ["N", 0.5024, 0.4266, 0.9], ["Al", 0.6823, 0.9454, 0.6252], ["N", 0.0893, 0.4633, 0.7073], ["Al", 0.8606, 0.0588, 0.4953], ["O", 0.7299, 0.2269, 0.1761], ["O", 0.8584, 0.9496, 0.1316], ["O", 0.3653, 0.664, 0.9777], ["O", 0.4282, 0.4871, 0.1136], ["O", 0.587, 0.2033, 0.9623], ["Al", 0.1957, 0.8596, 0.5807], ["Al", 0.337, 0.2464, 0.7346], ["Y", 0.7377, 0.4984, 0.457], ["Al", 0.5744, 0.129, 0.8108], ["O", 0.1221, 0.3989, 0.4134], ["Al", 0.6067, 0.874, 0.8612], ["N", 0.8946, 0.5802, 0.8412], ["N", 0.7508, 0.4212, 0.9697], ["Y", 0.504, 0.8414, 0.1409], ["O", 0.1129, 0.703, 0.833], ["O", 0.9815, 0.2184, 0.171], ["Y", 0.9527, 0.7752, 0.5353], ["Y", 0.4392, 0.9343, 0.5509], ["Al", 0.8764, 0.4257, 0.8808], ["O", 0.8592, 0.113, 0.9093], ["N", 0.2467, 0.993, 0.5167], ["Al", 0.6315, 0.3404, 0.9177], ["N", 0.4831, 0.8888, 0.9505], ["O", 0.5836, 0.6507, 0.0823]]}, "run_times": ["r²SCAN and HSE06 on the channel's crystal in our DFT code (4 atoms): 11 s on 16 vCPUs (Intel Xeon).", "melt, quench and vibrations of the glass with PET-MAD, 6 runs (115 atoms): 1,921 to 2,009 s each on 4 vCPUs (AMD EPYC).", "r²SCAN relaxation of the glass in our DFT code, 6 runs (115 atoms): 174 to 1,419 s each on 16 vCPUs (Intel Xeon).", "levels of the glass in our DFT code, once with HSE06 and twice with dielectric-dependent PBE0, 6 runs (115 atoms): 298 to 704 s each on 16 vCPUs (Intel Xeon).", "melt and quench of the insulator on the channel with PET-MAD, 10 runs (296 atoms): 566 to 2,325 s each on 16 vCPUs (AMD EPYC, Intel Xeon).", "r²SCAN relaxation of the stack in our DFT code, 10 runs (386 atoms): 431 to 2,067 s each on 16 vCPUs (Intel Xeon)."]}